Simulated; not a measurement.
{"formula": "Zr(SO4)2", "space_group": "Pnma", "property": "Bader charges", "method": {"name": "r²SCAN, with Bader's analysis of the density", "program": "our DFT code", "known_error": "In our tests on over 100 crystals, our DFT code's and VASP's mean charges of an element differed by 0.01 e in the median, and by about 0.3 e at most, in perchlorates, where our DFT code's match a calculation with all the electrons."}, "notes": ["A Bader charge is not an oxidation state: in a salt it's usually smaller, and in an alloy it also counts how the atoms share the space.", "Our own script averages the atoms' charges, and gives any maximum of the density on a bond between two like atoms of a non-metal or metalloid to those atoms.", "The remaining notes are on the crystal's structure and ground state.", "The gap in r²SCAN is typically 20 to 30% too narrow, by our tests."], "structure": {"cell": {"a": 8.628, "b": 5.472, "c": 10.974}, "sites": [["Zr", "4c", 0.2448, 0.25, 0.1038], ["S", "4c", 0.1469, 0.25, 0.4075], ["S", "4c", 0.4989, 0.25, 0.6553], ["O", "4c", 0.0693, 0.25, 0.9675], ["O", "4c", 0.1081, 0.25, 0.747], ["O", "4c", 0.2613, 0.25, 0.3081], ["O", "4c", 0.4879, 0.25, 0.1428], ["O", "8d", 0.1052, 0.5334, 0.1622], ["O", "8d", 0.1672, 0.0297, 0.4825]], "relaxed_in": "r²SCAN", "starting_structure": "a calculated one from the Materials Project"}, "values": {"mean_charges_e": {"Zr": 2.87, "S": 4.16, "O": -1.4}, "mean_basin_volumes_Å3": {"Zr": 10.0, "S": 3.3, "O": 14.1}}, "ground_state": {"method": "r²SCAN", "program": "our DFT code", "energy_above_hull_meV_per_atom": 0, "magnetic_order": "none"}, "run_times": {"this_property": ["Our DFT code, r²SCAN single point with Bader charges (44 atoms, 90 k-points): 31 s on 16 vCPUs (AMD EPYC)."]}}